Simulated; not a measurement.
{"formula": "Ba3Sb2", "space_group": "R-3c", "property": "spin–orbit splittings at the band edges", "method": {"name": "r²SCAN with spin–orbit coupling", "program": "dft", "known_error": "In our tests on 11 semiconductors with no atom heavier than tellurium, r²SCAN's split-off energies were typically 5% under the measured ones (in Carrier and Wei, arXiv:cond-mat/0403409), while its gaps are usually too narrow, and its spin splittings have had only one test against measurement (Sakano et al., arXiv:1205.3005)."}, "notes": ["The bands, and so the gap, were made self-consistent with spin–orbit coupling, with no atom moved.", "The crystal has an inversion, which with time reversal keeps every level twofold, so no band's spins are split.", "Coordinates of k are in the reciprocal axes of the conventional cell.", "The remaining notes are on the crystal's structure and ground state.", "The gap in r²SCAN+rVV10 is typically 20 to 30% too narrow, by our tests."], "caution": "The crystal's structure or ground state is in some doubt; see the notes after the results.", "values": {"r²SCAN_gap_without_the_coupling_eV": 1.32, "r²SCAN_gap_with_the_coupling_eV": 1.26, "valence_top_at": "zone-boundary point k = (0, 0.5, 1)", "conduction_bottom_at": "Γ", "valence_spin_splitting_meV": 0, "valence_spin_splitting_coefficient_α_eV_Å": 0, "conduction_spin_splitting_meV": 0, "conduction_spin_splitting_coefficient_α_eV_Å": 0}, "structure": {"cell": {"a": 8.829, "c": 22.742}, "sites": [["Ba", "18e", 0.2907, 0, 0.25], ["Sb", "12c", 0, 0, 0.1434]], "relaxed_in": "r²SCAN+rVV10", "starting_structure": "a calculated one from the Alexandria database"}, "ground_state": {"method": "r²SCAN+rVV10", "program": "dft", "energy_above_hull_meV_per_atom": 109, "magnetic_order": "none"}, "notes_on_the_results": {"notes": ["Without the coupling, neither edge is a threefold level that lies clear of the other bands, so no split-off energy is given.", "The remaining notes are on the crystal's structure and ground state.", "The crystal lies 109 meV per atom above another structure of this formula, one from our own calculations in space group Pnma."]}, "run_times": {"this_property": ["r²SCAN single point, 2 runs (10 atoms): 4 s (25 k-points) and 18 s (108 k-points) on 4 vCPUs.", "r²SCAN single point with band energies, 3 runs (10 atoms, 25 k-points): from 12 s (bands at 20 k-points) to 34 s (bands at 35 k-points) on 4 vCPUs, summing to 62 s.", "r²SCAN+SOC single point with band energies (10 atoms, 25 k-points, with a search for the band edges over many further k-points): 15 s on 16 vCPUs (Intel Xeon).", "Together these used 9.6 vCPU-minutes."]}}